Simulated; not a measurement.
{"formula": "Hf2FeIr", "space_group": "P4/mmm", "property": "magnetic ground state among collinear orders", "method": {"name": "r²SCAN", "program": "dft", "known_error": "On metals of V to Ni other than oxides and halides in our tests, it told rightly whether a magnet has a net moment or is an antiferromagnet in 82 of 96, made strong magnets' net moments 14% too large on average, and gave moments to 13 of 22 that have no magnetic order. Its competing phases and elements may have used any of our builds. Put on one zero, their energies agreed within 0.13 meV per atom in nine of ten, but about one magnetic run in fifty ended in another state."}, "notes": ["The moments are spins alone, and a site's is that within a sphere whose radius is about 0.4 of its atom's shortest bond.", "The values with spin–orbit coupling rest on a further run, with no atom moved and the spins started along c. All the others leave it out.", "The polarisation is averaged over about 0.1 eV.", "Moments that are too large can reverse the polarisation's sign, as they do in iron.", "r²SCAN puts the magnetic metals Cr, Fe and Co too low in energy beside many of their compounds, so one that has been made can seem unstable, most of all where that element is among its competing phases.", "In our tests r²SCAN made most magnetic metals' net moments too large, a few by over half. A weak moment can be several times too large, and even a large one may not be real."], "caution": "Some of these results are doubtful; see the notes after them.", "values": {"magnetic_order": "ferromagnetic", "kind_of_order_is_decided_in_this_method": true, "net_moment_μB_per_formula_unit": 0.96, "magnetisation_T": 0.17, "site_moments_μB": {"Hf": -0.2, "Fe": 1.56, "Ir": 0.25}, "spin_polarisation_at_fermi_level_percent": 60, "with_spin_orbit": {"sizes_of_spin_moments_μB": {"Hf": 0.19, "Fe": 1.57, "Ir": 0.18}, "net_spin_moment_μB_per_formula_unit": 0.93}, "without_it_on_the_same_k_points": {"sizes_of_spin_moments_μB": {"Hf": 0.19, "Fe": 1.57, "Ir": 0.2}, "net_spin_moment_μB_per_formula_unit": 0.94}, "list_of_orders": [{"order": "parallel spins", "energy_meV_per_magnetic_atom": 0}, {"order": "spins opposed in none of the Fe–Fe pairs at 3.20 Å, none at 4.52 Å and half at 6.47 Å", "energy_meV_per_magnetic_atom": 30}, {"order": "spins opposed in half of the Fe–Fe pairs at 3.20 Å, all at 4.52 Å and none at 6.47 Å", "energy_meV_per_magnetic_atom": 71}, {"order": "spins opposed in none of the Fe–Fe pairs at 3.20 Å, none at 4.52 Å and all at 6.47 Å", "energy_meV_per_magnetic_atom": 91}, {"order": "spins opposed in all of the Fe–Fe pairs at 3.20 Å, none at 4.52 Å and none at 6.47 Å", "energy_meV_per_magnetic_atom": 143}]}, "structure": {"cell": {"a": 3.201, "c": 6.466}, "sites": [["Hf", "2g", 0, 0, 0.2392], ["Fe", "1c", 0.5, 0.5, 0], ["Ir", "1d", 0.5, 0.5, 0.5]], "relaxed_in": "r²SCAN", "starting_structure": "a calculated one from the Open Quantum Materials Database"}, "ground_state": {"method": "r²SCAN", "program": "dft", "energy_above_hull_meV_per_atom": 54}, "notes_on_the_results": {"notes": ["By their coarse meshes of k-points, the list's energies can be several meV off.", "Another structure of this formula, one from the Materials Project in space group Fm-3m, lies 38 meV per atom below the crystal.", "This is the lowest state found from 13 collinear starts. The list's distances and energies, per Fe, are from rougher runs with fewer k-points, on the structure relaxed from parallel spins. With the two compared states relaxed and with the full k-points, the best other state of short period (spins opposed in half of the pairs at 3.20 Å, all at 4.52 Å and none at 6.47 Å) lies 52 meV per Fe higher. An order that turns over less often, as with two layers up and two down, or unevenly, as with one spin in four, lies closer to parallel spins, at +27 meV per Fe with the full k-points, but isn't counted as the best other state. The list leaves out further states, from +136 up.", "The best other state, which lay at +71 meV per Fe in the rougher runs, has relaxed into a structure that differs from the ground state's by a strain of up to 2.2%. A start with parallel spins that is relaxed from there reaches no clearly lower form."]}}